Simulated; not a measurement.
{"formula": "SrLaAuSe3", "space_group": "Cmcm", "property": "effective masses", "method": {"name": "r²SCAN+rVV10 without spin–orbit coupling or phonons, as the bare bands' conductivity masses, averaged over each edge's carriers at 300 K", "program": "The DFT code and BoltzTraP2 26.3.1", "known_error": "In our tests against HSE06 with spin–orbit coupling, r²SCAN's mean masses were 8% off for the electrons of 12 semiconductors and 13% off for the holes of nine, which were mostly too light."}, "notes": ["A carrier's mass is the harmonic mean over directions.", "The distance to the next band is the least at one k-point, among the states within 0.1 eV of the edge.", "Spin–orbit coupling on its heavy atoms can change the masses markedly.", "The remaining notes are on the crystal's structure and ground state.", "The gap in r²SCAN+rVV10 is typically 20 to 30% too narrow, by our tests."], "values": {"electron_mass_mₑ": 0.25, "electron_masses_by_direction_mₑ": {"along a": 0.24, "along b": 0.25, "along c": 0.28}, "electron_density_of_states_mass_mₑ": 0.24, "effective_density_of_conduction_states_at_300_K_per_cm3": 2.9e+18, "conduction_bottom_at": "Γ", "distance_to_the_next_conduction_band_eV": 0.33, "hole_mass_mₑ": 0.94, "hole_masses_by_direction_mₑ": {"along a": 0.61, "along c": 1.0, "along b": 1.7}, "hole_density_of_states_mass_mₑ": 1.1, "effective_density_of_valence_states_at_300_K_per_cm3": 3e+19, "valence_top_at": "Γ", "distance_to_the_next_valence_band_eV": 0.0}, "structure": {"cell": {"a": 4.232, "b": 13.794, "c": 11.022}, "sites": [["Sr", "4c", 0, 0.2445, 0.25], ["La", "4a", 0, 0, 0], ["Au", "4c", 0, 0.5301, 0.25], ["Se", "4c", 0, 0.9097, 0.25], ["Se", "8f", 0, 0.3521, 0.5657]], "relaxed_in": "r²SCAN+rVV10", "starting_structure": "a calculated one from the Alexandria database"}, "ground_state": {"method": "r²SCAN+rVV10", "program": "dft", "energy_above_hull_meV_per_atom": 69, "magnetic_order": "none"}, "run_times": {"this_property": ["r²SCAN+rVV10 single point with band energies, 6 runs (12 atoms, 40 k-points): from 11 s (bands at 42 k-points) to 21 s (bands at 217 k-points) on 16 vCPUs (AMD EPYC), summing to 1.8 min.", "BoltzTraP2, band interpolation and Boltzmann transport (12 atoms, 7 bands, 476 irreducible k-points): 13 s on 4 vCPUs (AMD EPYC).", "Together these used 29 vCPU-minutes."]}}